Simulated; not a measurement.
{"formula": "BaNiIr2", "space_group": "R-3m", "property": "magnetic ground state among collinear orders", "method": {"name": "r²SCAN", "program": "dft", "known_error": "On metals of V to Ni other than oxides and halides in our tests, it told rightly whether a magnet has a net moment or is an antiferromagnet in 82 of 96, made strong magnets' net moments 14% too large on average, and gave moments to 13 of 22 that have no magnetic order. Its competing phases and elements may have used any of our builds. Put on one zero, their energies agreed within 0.13 meV per atom in nine of ten, but about one magnetic run in fifty ended in another state."}, "notes": ["The moments are spins alone, and a site's is that within a sphere whose radius is about 0.4 of its atom's shortest bond.", "The values with spin–orbit coupling rest on a further run, with no atom moved and the spins started along c. All the others leave it out.", "Plain r²SCAN's moments in the antiferromagnetic metals that we tested were about right where the measured ones are large, but 1 to 2 μB too high where those are about 2 μB or less. Plain r²SCAN also gives moments, small or large, to many metals that have no magnetic order."], "caution": "Some of these results are doubtful; see the notes after them.", "values": {"magnetic_order": "antiferromagnetic", "kind_of_order_is_decided_in_this_method": false, "net_moment_μB_per_formula_unit": 0.0, "site_moments_μB": {"Ni": [0.57, -0.57], "Ir": [0.34, -0.34]}, "with_spin_orbit": {"sizes_of_spin_moments_μB": {"Ni": 0.55, "Ir": 0.32}}, "without_it_on_the_same_k_points": {"sizes_of_spin_moments_μB": {"Ni": 0.65, "Ir": 0.41}}, "list_of_orders": [{"order": "the ground state's order (spins opposed in none of the Ni–Ni pairs at 4.33 Å, all of the Ir–Ni pairs at 5.44 Å and all of the Ni–Ni pairs at 6.17 Å)", "energy_meV_per_magnetic_atom": -2.5}, {"order": "parallel spins", "energy_meV_per_magnetic_atom": 0}, {"order": "spins opposed in 2/3 of the Ni–Ni pairs at 4.33 Å and 2/3 at 6.17 Å (0.3 μB on Ni and 0.1 μB on Ir)", "energy_meV_per_magnetic_atom": 4.7}]}, "structure": {"cell": {"a": 4.336, "c": 16.912}, "sites": [["Ba", "3a", 0, 0, 0], ["Ni", "3b", 0, 0, 0.5], ["Ir", "6c", 0, 0, 0.1788]], "relaxed_in": "r²SCAN", "starting_structure": "a calculated one from the Alexandria database"}, "ground_state": {"method": "r²SCAN", "program": "dft", "energy_above_hull_meV_per_atom": 102}, "notes_on_the_results": {"notes": ["By their coarse meshes of k-points, the list's energies can be several meV off.", "Another structure of this formula, one from Alexandria in space group R3m, lies 37 meV per atom below the crystal.", "The magnetic order is undecided, since the lowest states are too close to rank with confidence. One of them has a net moment of 1.1 μB per formula unit, and the values are for another. Spins are parallel out to 5.02 Å, and opposed in all of the Ir–Ni pairs at 5.43 Å and in all of the Ir–Ir pairs at 5.79 Å. The spins form alternating (001) layers, 5.6 Å apart.", "This is the lowest state found from 11 collinear starts. The list's distances and energies, per Ni or Ir atom, are from rougher runs with fewer k-points, on the structure relaxed from parallel spins. With the two compared states relaxed and with the full k-points, this state lies 2.3 meV per Ni or Ir atom below parallel spins. The list leaves out further states, from +4.9 up."]}}